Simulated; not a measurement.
{"molecule": "[TaCl5]2", "what": "The cross section and rate for the ionisation of tantalum pentachloride dimer by electrons, with its polarisability, in the gas", "formula": "Cl10Ta2", "about": "Each species is calculated as one molecule in vacuum, in its lowest form found. Molecules are chosen to fill series, and some have never been made.", "method": {"structure": "The lowest form found of the neutral, a singlet, from starts that the learned potential OrbMol-v2 proposed. It was relaxed in ωB97X-D3(BJ), in PySCF.", "cross_section": "The binary-encounter-Bethe (BEB) model of Kim and Rudd (Phys. Rev. A 50, 3954), a formula with no fitted constant, on the binding and kinetic energies of Hartree–Fock orbitals from PySCF 2.15.1. Those are in def2-TZVP. The level with the largest share (93%) of the orbital that ωB97X-D3(BJ)'s ion lacks is moved to ωB97M-V's vertical ionisation energy, as is any that lies above that, and the others keep Hartree–Fock's energies, which are often too deep. The rates depend strongly on those levels, so they're rougher than the peak. It's the total over all the ions that a collision gives, but leaves out excitation followed by autoionisation. Orbitals of like energies are listed together. Atoms beyond Ne have that basis uncontracted, and SBKJC core potentials, after Huo and Kim (Chem. Phys. Lett. 319, 576). Ionisation from those cores is left out.", "on_G₀W₀'s_levels": "The same sum, on ωB97X-D3(BJ)'s orbitals in that basis, with their binding energies from PySCF's G₀W₀ (density-fitted, by analytic continuation), and with no level moved. Each estimates a band of the photoelectron spectrum, without spin–orbit coupling, though beyond about 20 eV a real band often breaks up into satellites. Levels that DFT puts deeper than 40 eV only keep DFT's energies, and are marked so. A level's make-up is Löwdin's, in the free atoms' orbitals.", "dipole_and_polarisability": "ωB97M-V without its VV10 term, in PySCF, with all electrons in x2c-TZVPPall and diffuse functions. The polarisability is the electronic part alone, from the dipole in small static fields."}, "checks_against_measurements": ["On 1 measured peak cross section of a transition metal's compound, BEB on Hartree–Fock's levels is off by 0.30 Å² (2.0%), but that is too few to judge. BEB on G₀W₀'s levels is off by 9.7%.", "The rates, and the cross sections away from the peak, aren't checked.", "On 23 measured first photoelectron bands of transition metals' compounds (mostly closed shells), G₀W₀ is off by a mean of 0.25 eV (2.6%) and at most 0.7 eV, which passes the limit of 5% that was set beforehand. Their deeper levels aren't checked.", "On 16 measured polarisabilities (of hydrides, halides, three metallocenes and OsO4), ωB97M-V is off by a mean of 0.31 Å³ (3.6%), which passes the limit of 6% that was set beforehand, as do its trends. It had no case like this one, so this counts as unchecked."], "doubts": ["Some of these results are doubtful; see the notes after them."], "vertical_ionisation_energy_eV": {"ωB97M-V": 11.07, "PBE0-D3(BJ)": 10.47, "r²SCAN-D4": 10.02, "B2GP-PLYP-D3(BJ)": 10.86}, "Hartree–Fock_orbitals_[binding_eV,kinetic_eV,electrons]": [[12.4, 26.2, 6, "moved to the ionisation energy"], [12.7, 25.5, 6], [13.0, 24.8, 4], [13.2, 26.2, 2], [13.4, 23.6, 4], [13.8, 24.0, 2], [14.1, 25.7, 6], [14.8, 22.2, 6], [15.2, 22.2, 4], [15.4, 25.4, 2], [15.7, 25.4, 2], [15.8, 20.2, 2], [16.2, 19.9, 2], [16.2, 26.5, 6], [16.9, 24.7, 2], [17.0, 21.0, 2], [17.5, 21.7, 2], [29.8, 16.2, 6], [30.4, 15.8, 10], [30.9, 15.3, 2], [31.7, 13.4, 2], [54.3, 46.8, 12], [93.5, 36.3, 4]], "BEB_cross_section_Å²": {"12 eV": 0.321, "15 eV": 2.94, "20 eV": 11.6, "30 eV": 23.7, "50 eV": 33.6, "70 eV": 35.7, "100 eV": 34.7, "200 eV": 27.3, "500 eV": 15.8, "1000 eV": 9.55}, "its_peak": {"eV": 74, "Å²": 35.7}, "BEB_rate_coefficient_for_Maxwellian_electrons_m³_per_s": {"kT = 2 eV": {"value": 4.4e-16, "with_the_methods'_highest_and_lowest_ionisation_energies": [4.4e-16, 6.3e-16]}, "kT = 3 eV": {"value": 4.8e-15, "with_the_methods'_highest_and_lowest_ionisation_energies": [4.8e-15, 5.9e-15]}, "kT = 5 eV": {"value": 3.9e-14, "with_the_methods'_highest_and_lowest_ionisation_energies": [3.9e-14, 4.3e-14]}, "kT = 10 eV": {"value": 2.3e-13, "with_the_methods'_highest_and_lowest_ionisation_energies": [2.3e-13, 2.4e-13]}}, "on_G₀W₀'s_levels": {"G₀W₀_levels_[binding_eV,kinetic_eV,electrons,make-up]": [[11.3, 26.6, 8, "99% Cl 3p"], [11.7, 25.4, 6, "99% Cl 3p"], [12.1, 25.1, 6, "99% Cl 3p"], [12.4, 24.2, 4, "99% Cl 3p"], [12.7, 26.0, 6, "93% Cl 3p"], [13.5, 22.6, 6, "88% Cl 3p"], [13.8, 22.5, 4, "80% Cl 3p"], [13.9, 25.3, 2, "94% Cl 3p"], [14.4, 20.4, 4, "73% Cl 3p, 26% Ta 5d"], [14.4, 27.0, 6, "74% Cl 3p"], [14.6, 25.7, 2, "71% Cl 3p, 20% Ta 5d"], [15.0, 25.3, 2, "68% Cl 3p, 28% Ta 5d"], [15.2, 21.1, 2, "77% Cl 3p"], [15.6, 21.9, 2, "76% Cl 3p"], [24.8, 16.2, 6, "93% Cl 3s"], [25.3, 16.0, 10, "90% Cl 3s"], [25.7, 14.9, 2, "84% Cl 3s"], [26.3, 13.3, 2, "76% Cl 3s, 21% Ta 6s"], [48.8, 46.6, 12, "98% Ta 5p", "DFT's"], [83.4, 36.7, 4, "98% Ta 5s", "DFT's"]], "BEB_cross_section_Å²": {"12 eV": 0.397, "15 eV": 5.36, "20 eV": 16.2, "30 eV": 30.0, "50 eV": 40.5, "70 eV": 42.2, "100 eV": 40.4, "200 eV": 31.2, "500 eV": 17.9, "1000 eV": 10.7}, "its_peak": {"eV": 69, "Å²": 42.2}, "BEB_rate_coefficient_for_Maxwellian_electrons_m³_per_s": {"kT = 2 eV": 7.1e-16, "kT = 3 eV": 7.2e-15, "kT = 5 eV": 5.4e-14, "kT = 10 eV": 3e-13}, "agreement": "Its first level, at 11.24 eV, is 1% above ωB97M-V's vertical ionisation energy without its spin–orbit shift. Its peak is 18% above that on Hartree–Fock's levels, and its rate at kT = 3 eV is 51% above theirs."}, "in_ωB97M-V": {"dipole_moment_D": 0.01, "mean_polarisability_Å³": 34.1}, "atoms_in_ωB97X-D3(BJ)_Å": "Ta 0.000 0.000 0.000; Cl 0.980 1.299 -1.947; Cl -2.074 0.607 -0.661; Cl 0.341 1.921 1.216; Cl -0.455 -1.252 1.826; Cl 0.085 -1.814 -1.410; Ta 3.458 0.882 -1.605; Cl 2.478 -0.413 0.344; Cl 5.532 0.271 -0.947; Cl 3.112 -1.040 -2.819; Cl 3.913 2.130 -3.434; Cl 3.377 2.697 -0.196", "notes_on_the_results": {"doubts": ["In PBE0-D3(BJ) and r²SCAN-D4, [(TaCl5)2]⁺ at the neutral's structure slid away from the electronic state that it started in."]}, "run_times": ["ωB97X-D3(BJ) relaxations of a neutral species, with its vibrations, and its single points in four functionals and with spin–orbit coupling, and its ions at that structure, its Hartree–Fock orbitals and its dipole in small fields, in PySCF (12 atoms): 8,167 s on 16 vCPUs (AMD EPYC).", "ωB97X-D3(BJ) single points of a neutral and its cation, with the neutral's Hartree–Fock orbitals and G0W0 levels, in PySCF (12 atoms): 2,673 s on 32 vCPUs (AMD EPYC)."]}